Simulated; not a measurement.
{"material": "amorphous Ti₃₈Nb₃₆Ge₂₆ oxide", "family": "optical oxide films and glasses", "design": {"base": "Ti", "second": "Ge", "second_percent": 26, "third": "Nb", "third_percent": 36, "fourth": null, "fourth_percent": 0}, "nominal_atomic_percent": {"Ge": 8.18, "Nb": 11.32, "O": 68.55, "Ti": 11.95}, "method": "One cell of this glass, which learned potentials quenched from the melt and DFT then relaxed. One cell's values scatter about the glass's. Springs kept the hot anions from pairing. So fast a quench leaves more disorder than a real glass has, and the composition may really crystallise or unmix. VASP then calculated the cells in r²SCAN+rVV10 at one k-point, without spin. A cell counts as relaxed if no force is over 0.15 eV/Å. A learned potential proposes how the ions follow a strain or a field, and directions in which it slides are pinned. That can leave one cell's modulus a fifth too high. The moduli are Voigt's averages, an upper bound. Neighbours are counted within 1.32 times the cation's usual distance to its three nearest anions, and their means are over the cations. The mean bond length averages each kind of bond's median. The formation energy is from the elements' crystals and molecules, whose runs had their own cutoff and k-meshes, with no correction. The electrons' responses are plain r²SCAN's. The spectrum is of independent electrons on a finer mesh, with the empty bands raised by HSE06's shift. Tauc's line is fitted where α is 30,000 to 200,000 per cm, and no gap is given where it ends well below the cells' lowest transitions. The index is at 633 nm, from ε∞ in a finite field, with that spectrum's dispersion.", "check_against_measurements": {"summary": "Against measurements on dense films and bulk glasses of oxides and oxynitrides, this method's mean error, and its root-mean-square error in a change, were: density 1% low and 5% (45 cases); Young's modulus 18% low and 21% (29 cases); index 1% high and 3% (34 cases); dielectric constant κ 3% low and 37% (76 cases); Tauc gap 13% low and 23% (31 cases, and 1 with no value). Over amorphous materials of all sorts, they were 1% high and 2% for 50 bond lengths, and 1% high and 13% for 53 coordination numbers. No formation energy or thermal conductivity was compared.", "properties": {"density": {"bar": "met", "least_change_taken_as_resolved": "12%"}, "Young's modulus": {"bar": "missed, with an error in a change of 21% (23% among films), against a bar of 11% and 64% for predicting no change", "least_change_taken_as_resolved": "26%"}, "refractive index": {"bar": "missed, with an error in a change of 4.1% among films, against a bar of 3.5% and 19% for predicting no change", "least_change_taken_as_resolved": "7%"}, "dielectric constant κ": {"bar": "missed, with an error in a change of 37% (45% among films), against a bar of 15% and 90% for predicting no change", "least_change_taken_as_resolved": "57%"}, "Tauc gap": {"bar": "missed, with an error in a change of 23%, against a bar of 9% and 39% for predicting no change", "least_change_taken_as_resolved": "26%"}, "mean bond length": {"bar": "missed, with an error in a change of 2.7% among films, against a bar of 2% and 22% for predicting no change", "least_change_taken_as_resolved": "4%"}, "mean coordination number": {"bar": "missed, with an error in a change of 13% (15% among films), against a bar of 10% and 69% for predicting no change", "least_change_taken_as_resolved": "17%"}}}, "atoms_in_the_cell": {"Ge": 8, "Nb": 12, "O": 70, "Ti": 12}, "density_g_per_cm3": 4.203, "youngs_modulus_gpa": 79.657, "mean_coordination": 5.094, "mean_bond_length_angstrom": 1.9, "formation_energy_ev_per_atom": -2.731, "static_dielectric_constant": 18.05, "refractive_index": 2.138, "tauc_gap_ev": 4.207, "bulk_modulus_gpa": 56.93, "shear_modulus_gpa": 31.44, "electronic_dielectric_constant": 4.351, "hse06_gap_between_levels_at_gamma_ev": 4.331, "failures": [], "structure_from_the_learned_potential": {"cubic_cell_side_angstrom": 10.993, "positions_angstrom": {"Ge": [[0.771, 9.688, 7.076], [8.192, 10.961, 7.689], [9.486, 5.491, 5.65], [2.843, 8.169, 8.37], [7.202, 1.018, 1.606], [0.298, 5.503, 9.826], [7.86, 9.209, 3.078], [7.194, 9.467, 10.876]], "Nb": [[4.23, 9.887, 2.944], [3.906, 9.852, 6.063], [0.211, 9.245, 4.255], [3.246, 4.182, 8.859], [5.634, 4.471, 0.752], [6.863, 3.661, 4.913], [8.715, 0.87, 4.489], [8.781, 5.355, 2.342], [7.406, 8.199, 5.86], [4.231, 2.44, 6.158], [2.53, 7.115, 3.471], [8.924, 3.29, 10.771]], "O": [[4.179, 5.575, 7.961], [0.917, 6.763, 2.272], [8.264, 0.034, 2.605], [8.263, 4.228, 5.986], [5.654, 2.6, 0.096], [10.392, 9.373, 6.084], [6.099, 6.902, 6.28], [10.858, 7.143, 10.198], [9.711, 2.537, 3.94], [8.48, 8.762, 9.932], [5.645, 9.405, 6.091], [1.064, 0.194, 7.924], [9.722, 8.821, 3.309], [0.98, 2.306, 5.501], [5.097, 4.048, 2.411], [8.851, 6.968, 6.271], [3.72, 8.573, 4.318], [9.234, 6.821, 1.409], [1.436, 5.019, 8.552], [1.295, 4.836, 0.113], [7.523, 4.755, 0.684], [3.433, 9.836, 8.192], [6.018, 2.137, 6.008], [10.779, 2.597, 8.022], [3.168, 7.455, 9.905], [9.507, 0.176, 8.816], [3.15, 2.521, 1.404], [2.83, 3.705, 6.814], [1.627, 0.276, 10.365], [7.952, 9.296, 7.322], [1.115, 8.319, 8.123], [1.883, 9.868, 5.72], [5.976, 9.471, 2.744], [7.987, 8.826, 1.32], [7.886, 10.022, 4.758], [1.564, 9.638, 2.918], [9.771, 5.642, 3.923], [5.257, 4.434, 5.61], [2.853, 5.364, 2.35], [10.589, 0.245, 4.247], [10.829, 9.593, 0.679], [1.314, 3.575, 3.076], [10.979, 4.913, 6.268], [3.572, 7.802, 6.807], [5.503, 0.945, 2.096], [2.361, 2.391, 8.992], [4.102, 10.99, 4.437], [10.073, 4.268, 1.545], [3.58, 8.084, 1.913], [4.393, 0.802, 9.933], [7.272, 4.817, 3.483], [5.412, 6.374, 0.624], [7.443, 7.709, 3.992], [7.272, 2.032, 3.945], [8.128, 2.425, 1.352], [6.656, 0.53, 8.291], [3.337, 6.019, 4.748], [7.674, 2.773, 9.512], [3.665, 0.804, 6.885], [9.752, 4.687, 9.749], [5.531, 8.992, 10.683], [4.083, 4.483, 10.464], [4.871, 2.942, 8.271], [7.126, 0.232, 10.985], [10.309, 2.068, 10.681], [3.334, 10.716, 1.364], [3.645, 2.641, 4.369], [1.114, 7.569, 4.631], [0.762, 1.088, 2.096], [8.645, 1.012, 6.34]], "Ti": [[3.238, 3.593, 2.882], [10.927, 1.223, 9.144], [4.487, 6.104, 6.247], [2.773, 0.584, 8.964], [1.256, 10.654, 1.262], [0.377, 2.008, 3.772], [4.367, 7.742, 0.277], [4.261, 1.301, 0.767], [0.899, 3.474, 6.849], [5.987, 1.876, 9.275], [9.763, 8.218, 0.204], [0.961, 5.05, 1.858]]}}, "structure_relaxed_by_dft": {"cubic_cell_side_angstrom": 11.023, "positions_angstrom": {"Ge": [[0.778, 9.704, 7.087], [8.197, 10.984, 7.704], [9.517, 5.485, 5.651], [2.862, 8.173, 8.399], [7.194, 1.052, 1.635], [0.304, 5.535, 9.86], [7.886, 9.232, 3.09], [7.209, 9.503, 10.924]], "Nb": [[4.255, 9.939, 2.976], [3.922, 9.863, 6.099], [0.218, 9.283, 4.256], [3.26, 4.207, 8.872], [5.648, 4.474, 0.778], [6.859, 3.692, 4.896], [8.737, 0.871, 4.49], [8.8, 5.396, 2.331], [7.435, 8.211, 5.866], [4.237, 2.429, 6.17], [2.533, 7.154, 3.449], [8.966, 3.295, 10.818]], "O": [[4.183, 5.582, 7.962], [0.934, 6.789, 2.257], [8.259, 0.042, 2.63], [8.277, 4.224, 5.968], [5.685, 2.586, 0.148], [10.421, 9.4, 6.094], [6.106, 6.905, 6.24], [10.899, 7.185, 10.216], [9.758, 2.545, 3.942], [8.514, 8.83, 9.968], [5.661, 9.427, 6.097], [1.071, 0.173, 7.962], [9.761, 8.872, 3.3], [1.001, 2.284, 5.511], [5.11, 4.058, 2.451], [8.878, 6.97, 6.276], [3.734, 8.611, 4.321], [9.301, 6.852, 1.396], [1.449, 5.044, 8.59], [1.297, 4.863, 0.131], [7.532, 4.774, 0.712], [3.462, 9.847, 8.24], [6.017, 2.127, 5.983], [10.821, 2.586, 8.034], [3.185, 7.441, 9.935], [9.521, 0.181, 8.826], [3.15, 2.553, 1.415], [2.839, 3.716, 6.834], [1.657, 0.297, 10.399], [7.95, 9.312, 7.34], [1.134, 8.333, 8.137], [1.899, 9.904, 5.733], [5.996, 9.495, 2.762], [8.01, 8.851, 1.33], [7.926, 10.034, 4.779], [1.563, 9.667, 2.917], [9.797, 5.65, 3.922], [5.247, 4.423, 5.637], [2.857, 5.391, 2.368], [10.613, 0.254, 4.259], [10.879, 9.633, 0.676], [1.318, 3.59, 3.098], [11.007, 4.892, 6.285], [3.587, 7.821, 6.825], [5.488, 0.959, 2.14], [2.367, 2.402, 8.969], [4.129, 0.014, 4.475], [10.089, 4.287, 1.545], [3.567, 8.141, 1.906], [4.392, 0.836, 9.977], [7.294, 4.846, 3.49], [5.373, 6.37, 0.695], [7.48, 7.722, 3.997], [7.307, 2.058, 3.951], [8.172, 2.43, 1.37], [6.676, 0.554, 8.326], [3.353, 6.052, 4.737], [7.683, 2.791, 9.585], [3.667, 0.798, 6.939], [9.799, 4.691, 9.791], [5.551, 8.981, 10.714], [4.133, 4.469, 10.472], [4.905, 2.945, 8.287], [7.09, 0.238, 0.027], [10.347, 2.065, 10.694], [3.345, 10.76, 1.393], [3.637, 2.643, 4.383], [1.125, 7.602, 4.627], [0.772, 1.096, 2.092], [8.645, 0.997, 6.341]], "Ti": [[3.241, 3.617, 2.907], [10.952, 1.215, 9.16], [4.493, 6.118, 6.231], [2.795, 0.598, 8.968], [1.28, 10.697, 1.253], [0.386, 2.006, 3.779], [4.368, 7.757, 0.292], [4.258, 1.318, 0.79], [0.919, 3.451, 6.86], [5.997, 1.894, 9.32], [9.804, 8.265, 0.199], [0.947, 5.058, 1.872]]}}, "run_times": ["melt and quench on the learned potential PET-MAD-S 1.6 (with VASP's single points, to correct its pressure), 6 runs (98 to 102 atoms): 4,888 to 8,259 s each on 4 vCPUs (AMD EPYC, Intel Xeon).", "r²SCAN+rVV10 relaxation in VASP, 6 runs (98 to 102 atoms): 801 to 4,302 s each on 16 vCPUs (AMD EPYC, Intel Xeon).", "r²SCAN response to a field in VASP, 4 runs (98 to 102 atoms): 2,058 to 2,855 s each on 16 vCPUs (AMD EPYC, Intel Xeon).", "r²SCAN+rVV10 force constants in VASP, 4 runs (98 to 102 atoms): 1,522 to 2,235 s each on 16 vCPUs (AMD EPYC, Intel Xeon).", "r²SCAN+rVV10 elastic constants in VASP, 6 runs (98 to 102 atoms): 1,863 to 3,617 s each on 16 vCPUs (AMD EPYC, Intel Xeon).", "HSE06 levels in VASP, 4 runs (98 to 102 atoms): 302 to 402 s each on 16 vCPUs (AMD EPYC, Intel Xeon).", "r²SCAN optical spectrum in VASP, 4 runs (98 to 102 atoms): 947 to 1,424 s each on 16 vCPUs (AMD EPYC, Intel Xeon)."]}